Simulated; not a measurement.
{"formula": "RbTl(SO4)2", "space_group": "R32", "property": "Bader charges", "method": {"name": "r²SCAN, with Bader's analysis of the density", "program": "our DFT code", "known_error": "In our tests on over 100 crystals, our DFT code's and VASP's mean charges of an element differed by 0.01 e in the median, and by about 0.3 e at most, in perchlorates, where our DFT code's match a calculation with all the electrons."}, "notes": ["Sites are numbered by element in the order of the structure's list, and are given only where an element's atoms differ by 0.05 e or more.", "A Bader charge is not an oxidation state: in a salt it's usually smaller, and in an alloy it also counts how the atoms share the space.", "Our own script averages the atoms' charges, and gives any maximum of the density on a bond between two like atoms of a non-metal or metalloid to those atoms.", "The values leave out spin–orbit coupling.", "The remaining notes are on the crystal's structure and ground state.", "A real form can lie above another if it is made at high pressure or temperature. DFT can also misrank two forms, as r²SCAN puts rutile above anatase, and hcp Co above bcc.", "The gap in r²SCAN is typically 20 to 30% too narrow, by our tests."], "structure": {"cell": {"a": 4.903, "c": 25.857}, "sites": [["Rb", "3a", 0, 0, 0], ["Tl", "3b", 0, 0, 0.5], ["S", "6c", 0, 0, 0.2415], ["O", "6c", 0, 0, 0.2976], ["O", "18f", 0.0052, 0.7159, 0.2219]], "relaxed_in": "r²SCAN", "starting_structure": "a calculated one from the Materials Project"}, "values": {"mean_charges_e": {"Rb": 0.92, "Tl": 1.86, "S": 4.06, "O": -1.36}, "charges_of_unlike_sites_e": {"O1": -1.41, "O2": -1.35}, "mean_basin_volumes_Å3": {"Rb": 26.3, "Tl": 15.7, "S": 3.6, "O": 15.9}}, "ground_state": {"method": "r²SCAN", "program": "our DFT code", "energy_above_hull_meV_per_atom": 13, "magnetic_order": "none"}, "notes_on_the_results": {"notes": ["The remaining notes are on the crystal's structure and ground state.", "The crystal lies 13 meV per atom above another structure of this formula, one from OQMD in space group C2."]}, "run_times": {"this_property": ["Our DFT code, r²SCAN single point with Bader charges (12 atoms, 256 k-points): 22 s on 4 vCPUs (AMD EPYC)."]}}